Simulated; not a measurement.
{"formula": "FeP4", "space_group": "P2_1/c", "property": "Bader charges", "method": {"name": "r²SCAN, with Bader's analysis of the density", "program": "our DFT code", "known_error": "In our tests on over 100 crystals, our DFT code's and VASP's mean charges of an element differed by 0.01 e in the median, and by about 0.3 e at most, in perchlorates, where our DFT code's match a calculation with all the electrons."}, "notes": ["A Bader charge is not an oxidation state: in a salt it's usually smaller, and in an alloy it also counts how the atoms share the space.", "Our own script averages the atoms' charges, and gives any maximum of the density on a bond between two like atoms of a non-metal or metalloid to those atoms.", "The remaining notes are on the crystal's structure and ground state.", "A crystal with this formula and space group has been made, but this one began from another, predicted structure, and needn't have the same arrangement of atoms.", "r²SCAN puts the magnetic metals Cr, Fe and Co too low in energy beside many of their compounds, so one that has been made can seem unstable, most of all where that element is among its competing phases."], "caution": "The crystal's structure or ground state is in some doubt; see the notes after the results.", "structure": {"cell": {"a": 4.607, "b": 4.595, "c": 6.842, "beta": 99.53}, "sites": [["Fe", "2a", 0, 0, 0], ["P", "4e", 0.204, 0.1922, 0.7482], ["P", "4e", 0.3752, 0.6571, 0.0867]], "relaxed_in": "r²SCAN", "starting_structure": "a calculated one from the Alexandria database"}, "values": {"mean_charges_e": {"Fe": 0.43, "P": -0.11}, "mean_basin_volumes_Å3": {"Fe": 10.5, "P": 15.2}}, "ground_state": {"method": "r²SCAN", "program": "our DFT code", "energy_above_hull_meV_per_atom": 66, "magnetic_order": "none"}, "notes_on_the_results": {"notes": ["The remaining notes are on the crystal's structure and ground state.", "The crystal lies 66 meV per atom above another structure of this formula, a measured one (COD 1539808) in space group C2/c.", "At its size, the gap in r²SCAN is typically 20 to 40% too narrow, by our tests, and can be under half the real one."]}, "run_times": {"this_property": ["Our DFT code, r²SCAN single point with Bader charges (10 atoms, 280 k-points): 40 s on 4 vCPUs (Intel Xeon)."]}}